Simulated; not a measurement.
{"formula": "Eu2H3I", "space_group": "P-3m1", "property": "effective masses", "method": {"name": "r²SCAN without spin–orbit coupling or phonons, as the bare bands' conductivity masses, averaged over each edge's carriers at 300 K", "program": "The DFT code and BoltzTraP2 26.3.1", "known_error": "We have no test on magnets, whose masses depend strongly on the functional."}, "notes": ["A carrier's mass is the harmonic mean over directions.", "The distance to the next band is the least at one k-point, among the states within 0.1 eV of the edge.", "A density-of-states mass is that of one band with both spins which would hold as many carriers.", "Spin–orbit coupling on its heavy atoms can change the masses markedly.", "The moments are held in their order, which a real crystal may have lost at 300 K. Another order, even of nearly the same energy, can halve or double a heavy mass.", "r²SCAN puts europium's filled 4f states too high, so the holes here may be theirs where a real crystal's aren't.", "Coordinates of k are in the reciprocal axes of the conventional cell.", "The remaining notes are on the crystal's structure and ground state.", "r²SCAN can make the volume of a compound of divalent Eu 5% too small.", "r²SCAN puts europium's filled 4f states too high, so the real gap may be much wider than r²SCAN's.", "r²SCAN can choose the wrong magnetic order, or give one to a crystal that really has none."], "caution": "Some of these results are doubtful; see the notes after them.", "values": {"electron_mass_mₑ": 0.62, "electron_masses_by_direction_mₑ": {"in the ab plane": 0.73, "along c": 0.48}, "electron_density_of_states_mass_mₑ": 1.6, "effective_density_of_conduction_states_at_300_K_per_cm3": 4.9e+19, "conduction_bottom_at": "near k = (0.17, 0.17, 0.5)", "distance_to_the_next_conduction_band_of_its_spin_eV": 0.0, "distance_to_the_conduction_bottom_of_the_other_spin_eV": 0.6, "hole_mass_mₑ": 0.24, "hole_masses_by_direction_mₑ": {"in the ab plane": 0.16, "along c": 7.4}, "hole_density_of_states_mass_mₑ": 0.27, "effective_density_of_valence_states_at_300_K_per_cm3": 3.5e+18, "valence_top_at": "A", "distance_to_the_next_valence_band_of_its_spin_eV": 0.61, "distance_to_the_valence_top_of_the_other_spin_eV": 2.07}, "structure": {"cell": {"a": 4.133, "c": 7.502}, "sites": [["Eu", "2d", "1/3", "2/3", 0.1777], ["H", "1a", 0, 0, 0], ["H", "2d", "1/3", "2/3", 0.8593], ["I", "1b", 0, 0, 0.5]], "relaxed_in": "r²SCAN", "starting_structure": "a calculated one, made by putting other elements into a structure from the Materials Project or the Crystallography Open Database and relaxing it with the learned potential PET-OMat"}, "ground_state": {"method": "r²SCAN", "program": "dft", "energy_above_hull_meV_per_atom": 1, "magnetic_order": "ferromagnetic", "kind_of_order_is_decided_in_this_method": false}, "notes_on_the_results": {"notes": ["The gap of these bands, 0.30 eV, is well under HSE06's, 1.36, so a light band's mass is probably too light.", "The remaining notes are on the crystal's structure and ground state.", "The magnetic order is undecided, since the lowest states are too close to rank with confidence.", "The gap depends on the order: in r²SCAN and on the same k-points, another state, with opposed spins and no net moment, has a gap that is 0.24 eV wider."]}, "run_times": {"this_property": ["r²SCAN single point with band energies, 3 runs (6 atoms, 450 k-points, spin-polarised): from 11 s (bands at 74 k-points) to 24 s (bands at 69 k-points) on 4 vCPUs, summing to 53 s.", "r²SCAN single point with band energies, 4 runs (6 atoms, 450 k-points, spin-polarised): from 6 s (bands at 320 k-points) to 18 s (bands at 255 k-points) on 16 vCPUs, summing to 47 s.", "BoltzTraP2, band interpolation and Boltzmann transport (6 atoms, 3 bands, 651 irreducible k-points): 36 s on 4 vCPUs (AMD EPYC).", "Together these used 18 vCPU-minutes."]}}